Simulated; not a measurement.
{"material": "amorphous Si₇₇Ge₂₃ oxide", "family": "silicate glasses and oxynitrides", "design": {"base": "Si", "second": "Ge", "second_percent": 23, "third": null, "third_percent": 0, "fourth": null, "fourth_percent": 0, "nitrogen": 0}, "nominal_atomic_percent": {"Ge": 7.67, "O": 66.67, "Si": 25.67}, "method": "The learned potential PET-MAD-S 1.6 cooled 6 melts of about 102 atoms (starting temperature 4300 to 4500 K) at 95 to 99 K/ps, with its pressure corrected to DFT's, to 45% of their starting temperature, and then to 300 K in a few ps. r²SCAN+rVV10 then relaxed each glass's atoms and volume at 0 K. Springs kept the hot anions from pairing. So fast a quench leaves more disorder than a real glass has, and the composition may really crystallise or unmix. VASP then calculated the cells in r²SCAN+rVV10 at one k-point, without spin. A cell counts as relaxed if no force is over 0.15 eV/Å. A learned potential proposes how the ions follow a strain or a field, and directions in which it slides are pinned. That can leave one cell's modulus a fifth too high. The moduli are Voigt's averages, an upper bound. Neighbours are counted within 1.32 times the cation's usual distance to its three nearest anions, and their means are over the cations. The mean bond length averages each kind of bond's median. The formation energy is from the elements' crystals and molecules, whose runs had their own cutoff and k-meshes, with no correction. The electrons' responses are plain r²SCAN's. The spectrum is of independent electrons on a finer mesh, with the empty bands raised by HSE06's shift. Tauc's line is fitted where α is 30,000 to 100,000 per cm, and no gap is given where it ends well below the cells' lowest transitions. The index is at 633 nm, from ε∞ in a finite field, with that spectrum's dispersion.", "check_against_measurements": {"summary": "Against measurements on dense films and bulk glasses of oxides and oxynitrides, this method's mean error, and its root-mean-square error in a change, were: density 1% low and 5% (45 cases); Young's modulus 18% low and 21% (29 cases); index 1% high and 3% (34 cases); dielectric constant κ 3% low and 37% (76 cases); Tauc gap 13% low and 23% (31 cases, and 1 with no value). Over amorphous materials of all sorts, they were 1% high and 2% for 50 bond lengths, and 1% high and 13% for 53 coordination numbers. No formation energy or thermal conductivity was compared.", "properties": {"density": {"bar": "met", "least_change_taken_as_resolved": "12%"}, "Young's modulus": {"bar": "missed, with an error in a change of 21% (23% among films), against a bar of 11% and 64% for predicting no change", "least_change_taken_as_resolved": "26%"}, "refractive index": {"bar": "missed, with an error in a change of 4.1% among films, against a bar of 3.5% and 19% for predicting no change", "least_change_taken_as_resolved": "7%"}, "dielectric constant κ": {"bar": "missed, with an error in a change of 37% (45% among films), against a bar of 15% and 90% for predicting no change", "least_change_taken_as_resolved": "57%"}, "Tauc gap": {"bar": "missed, with an error in a change of 23%, against a bar of 9% and 39% for predicting no change", "least_change_taken_as_resolved": "26%"}, "mean bond length": {"bar": "missed, with an error in a change of 2.7% among films, against a bar of 2% and 22% for predicting no change", "least_change_taken_as_resolved": "4%"}, "mean coordination number": {"bar": "missed, with an error in a change of 13% (15% among films), against a bar of 10% and 69% for predicting no change", "least_change_taken_as_resolved": "17%"}}}, "density_g_per_cm3": {"mean": 2.568, "standard_error": 0.03, "cells": 6}, "youngs_modulus_gpa": {"mean": 56.562, "standard_error": 4.188, "cells": 6}, "refractive_index": {"mean": 1.499, "standard_error": 0.009, "cells": 4}, "static_dielectric_constant": {"mean": 4.176, "standard_error": 0.085, "cells": 4}, "tauc_gap_ev": {"mean": 5.857, "standard_error": 0.458, "cells": 4}, "mean_coordination": {"mean": 3.995, "standard_error": 0.005, "cells": 6}, "mean_bond_length_angstrom": {"mean": 1.649, "standard_error": 0.001, "cells": 6}, "formation_energy_ev_per_atom": {"mean": -2.665, "standard_error": 0.011, "cells": 6}, "reuss_lower_bound_on_youngs_modulus_gpa": 44.321, "neighbours": {"Ge": {"O": {"number": 3.979, "median_distance_angstrom": 1.746}}, "O": {"Ge": {"number": 0.461, "median_distance_angstrom": 1.746}, "Si": {"number": 1.537, "median_distance_angstrom": 1.62}}, "Si": {"O": {"number": 4.0, "median_distance_angstrom": 1.62}}}, "spectrum": {"note": "Near and below the gap it includes the defect states that so fast a quench leaves.", "photon_energy_ev": [4.9, 5.4, 5.9, 6.4, 6.9, 7.4, 7.9, 8.4, 8.9], "epsilon_2": [0.003, 0.01, 0.013, 0.049, 0.159, 0.265, 0.448, 0.559, 0.675]}, "notes_on_the_results": {"remarks": ["HSE06's highest filled and lowest empty levels at Γ, which may be a defect's, lie 4.44, 6.16, 5.95, 6.28 eV apart in the cells. It puts the six levels on each side of the gap 1.34 eV further apart, on average, than r²SCAN does.", "Tauc's line is fitted to the cells' mean r²SCAN spectrum of independent electrons, raised by that much, where α is 30,000 to 100,000 cm⁻¹. α first reaches 10,000 cm⁻¹ at 6.45 eV and 100,000 cm⁻¹ at 7.85 eV.", "The cells' own indices are 1.488, 1.507, 1.522, 1.481, and those cells' mean density is 2.569 g/cm³."]}, "run_times": ["melt and quench on the learned potential PET-MAD-S 1.6 (with VASP's single points, to correct its pressure), 6 runs (99 to 102 atoms): 7,265 to 12,249 s each on 4 vCPUs (AMD EPYC).", "r²SCAN+rVV10 relaxation in VASP, 6 runs (99 to 102 atoms): 469 to 1,661 s each on 16 vCPUs (AMD EPYC, Intel Xeon).", "r²SCAN response to a field in VASP, 4 runs (99 to 102 atoms): 1,469 to 5,940 s each on 16 vCPUs (AMD EPYC, Intel Xeon).", "r²SCAN response to a field in VASP (again, by damped steps, as the Born charges had missed their sum rule), 2 runs (102 atoms): 2,404 to 3,874 s each on 16 vCPUs (AMD EPYC).", "r²SCAN+rVV10 force constants in VASP, 4 runs (99 to 102 atoms): 943 to 1,497 s each on 16 vCPUs (AMD EPYC, Intel Xeon).", "r²SCAN+rVV10 elastic constants in VASP, 6 runs (99 to 102 atoms): 1,738 to 3,007 s each on 16 vCPUs (AMD EPYC, Intel Xeon).", "HSE06 levels in VASP, 4 runs (99 to 102 atoms): 208 to 281 s each on 16 vCPUs (AMD EPYC, Intel Xeon).", "r²SCAN optical spectrum in VASP, 4 runs (99 to 102 atoms): 490 to 808 s each on 16 vCPUs (AMD EPYC, Intel Xeon)."]}